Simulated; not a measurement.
{"material": "amorphous SiO₂/largely crystalline HfO₂ with an oxide layer of 50% Ga and 50% Li", "family": "dipole layers between amorphous silica and largely crystalline hafnia", "design": {"dopant": "Li", "codopant": "Ga", "share": 50}, "added_cations_1e14_per_cm2": {"Ga": 3.63, "Li": 3.63}, "method": "Learned potentials made this structure. NEP89 quenched the two films, and PET-MAD relaxed them, and then, with every mass set to 25 u, melted the middle of the stack at 5000 K, held it at 3200 K for 4.5 ps, cooled it to 1400 K in 9 ps and then to 100 K, and relaxed it. r²SCAN at 500 eV (PAW, Γ point, dipole correction) then relaxed it for up to 12 steps, towards 0.12 eV/Å. Atoms tagged 0 stayed where the potentials put them, and those tagged 2 moved as one body. The undoped stacks' and crystalline oxides' values were calculated beforehand in the DFT code, with the same PAW files. A threshold shift is the vacuum step of a blank, which is the same stack with a layer of HfO₂, less this stack's.", "check_against_measurements": "This method missed its check: for six elements, differences between mean shifts were 0.32 V off, where 0.25 was allowed and predicting no change gives 0.44. That supports a large change's direction, and not its size. The other quantities are unchecked. No measured shift was compared for Ga. No measured shift was compared for Li.", "limits": "There is no silicon channel, gate metal or fixed charge, and the layer was put at the interface by hand. The potentials have no explicit long-range electrostatics. PET-MAD's energies favour large dipoles more than r²SCAN's do, so it probably exaggerates differences between layers. The slab's free faces can set its gap. The melt's height is fixed by an assumed volume for each oxide, which the added thickness mostly repeats.", "note": "This is one small glass. Its step scatters from glass to glass by 0.6 to 1.2 V, depending on the layer, so only the mean of many is a prediction. A state's shares are as the DFT code divides it among the atoms, and another division would give other shares.", "zero_of_the_shifts": "The blank only adds HfO₂ to HfO₂, which should shift nothing, yet its vacuum step lies 0.26 ± 0.05 V from that of the stack with no layer, for an unknown cause. So the zero of these shifts is unsure by about that much, and those from the blank were mostly more negative than the measured ones.", "threshold_shift_of_all_cells_V": {"mean": -0.603, "standard_error": 0.082, "cells": 127, "mean_from_the_stack_with_no_layer": -0.336}, "r2SCAN": {"vacuum_step_hafnia_less_silica_eV": -1.469, "slab_gap_eV": 3.382, "highest_filled_state_shares": {"Si": 0.01, "O": 0.94, "Hf": 0.02, "Li": 0.01, "Ga": 0.01}, "lowest_empty_state_shares": {"Si": 0.0, "O": 0.45, "Hf": 0.55, "Li": 0.0, "Ga": 0.0}, "threshold_shift_V": 0.309, "largest_force_left_eV_per_angstrom": 0.062, "dopants": {"Ga": {"effective_coordination_number": 4.04, "oxygen_bond_angstrom": 1.858, "share_of_its_oxygens_on_Si": 0.4, "share_of_its_oxygens_on_Hf": 0.53}, "Li": {"effective_coordination_number": 2.64, "oxygen_bond_angstrom": 1.925, "share_of_its_oxygens_on_Si": 0.55, "share_of_its_oxygens_on_Hf": 0.55}}, "Si_O_Si_bridges": 43, "oxygens_on_one_Si": 10, "O_O_bonds": 0}, "structure_from_the_learned_potentials": {"cell_angstrom": [10.5, 10.5, 29.0], "elements": "Si Si O O Si O Si O Si Si O O O O O O Si O O Si O O Si O O O O O Si O O O O Si O O Si Si O O Si O Si Si O O Si Si O O O O O O Si O O O O O O O Si O O Si O Si Si O O Si O O O O O O Hf O Hf O O O Hf O O O O O O O Hf O O Hf O O O Hf O Hf Hf Hf Hf O Hf O Hf Hf O Hf O O O O O Hf O O Hf Hf O O Hf Hf O O O O O O O O O Hf Hf O O O Hf O Hf Hf Li O Li O Ga O O Ga O O O Li Li Ga O Ga", "tags": "0101000011100001110111100100111111100110000111000101011000111001111011102221111221112111112212221111212212212112212121122121211112111222112111121111111111111111", "positions_angstrom": [[4.026, 0.804, 6.449], [9.19, 4.334, 10.741], [7.85, 9.579, 5.603], [9.007, 5.943, 10.652], [6.425, 9.243, 6.361], [7.815, 1.216, 8.817], [9.622, 6.257, 6.278], [5.628, 2.714, 9.097], [3.646, 8.566, 9.981], [2.687, 2.416, 11.101], [1.589, 5.341, 12.093], [0.784, 2.546, 5.758], [5.471, 4.987, 5.81], [0.204, 5.222, 5.578], [9.85, 6.064, 7.897], [4.639, 7.742, 8.926], [7.013, 2.239, 9.839], [2.368, 9.532, 9.507], [6.724, 6.075, 7.87], [5.871, 6.66, 9.184], [10.456, 4.111, 9.796], [3.512, 3.659, 10.478], [0.746, 4.081, 12.731], [9.876, 7.841, 5.932], [8.093, 5.905, 5.769], [4.541, 9.526, 10.944], [2.8, 4.302, 5.698], [1.184, 4.244, 7.771], [7.861, 6.796, 11.398], [6.583, 1.768, 11.3], [1.341, 6.329, 9.602], [1.932, 1.714, 9.852], [6.817, 2.353, 14.295], [4.665, 3.995, 9.391], [5.379, 5.318, 9.969], [3.598, 0.368, 7.983], [8.024, 10.09, 8.727], [1.739, 6.643, 11.141], [6.863, 7.358, 10.257], [4.524, 2.376, 6.293], [1.084, 0.961, 6.062], [5.212, 10.276, 5.977], [9.383, 9.387, 6.173], [8.81, 9.62, 11.805], [9.692, 3.932, 12.235], [3.723, 1.405, 11.77], [1.238, 4.073, 6.159], [2.177, 0.593, 8.772], [4.113, 4.438, 7.95], [5.182, 10.477, 13.287], [6.049, 7.687, 5.962], [3.179, 7.339, 10.971], [2.629, 0.649, 5.581], [8.353, 9.7, 10.255], [7.512, 2.579, 15.775], [6.734, 9.429, 7.963], [9.28, 9.691, 7.778], [1.032, 0.646, 7.649], [7.938, 3.549, 10.135], [1.602, 2.805, 12.215], [0.826, 7.753, 11.842], [10.432, 10.447, 5.48], [4.257, 4.004, 6.393], [7.946, 10.413, 12.902], [7.245, 5.77, 12.476], [1.016, 9.109, 12.695], [10.365, 10.062, 12.004], [0.467, 5.274, 8.791], [3.97, 10.368, 12.22], [8.481, 8.057, 12.222], [2.514, 9.757, 12.661], [6.55, 6.152, 6.276], [5.458, 9.825, 22.708], [7.924, 8.406, 21.365], [2.908, 9.949, 22.821], [1.199, 8.486, 17.077], [9.754, 2.962, 18.17], [0.157, 1.275, 20.768], [10.289, 4.362, 16.161], [10.431, 9.977, 22.864], [9.76, 1.402, 22.511], [5.702, 7.79, 14.078], [0.118, 8.339, 20.789], [5.404, 8.151, 20.517], [9.527, 4.74, 22.378], [8.683, 8.016, 17.956], [6.246, 9.026, 16.598], [5.92, 6.498, 17.024], [3.722, 5.49, 18.156], [10.38, 4.681, 20.583], [3.019, 6.606, 22.749], [7.948, 4.554, 21.194], [2.815, 9.871, 17.428], [0.523, 3.065, 22.658], [8.393, 6.432, 22.839], [6.679, 10.01, 21.138], [8.267, 6.771, 15.29], [9.003, 5.272, 17.509], [5.194, 5.38, 20.643], [5.017, 4.651, 16.352], [5.488, 1.35, 20.902], [5.056, 6.708, 18.92], [4.163, 8.288, 22.26], [1.853, 3.061, 21.132], [4.723, 8.047, 15.755], [2.676, 8.316, 20.845], [1.564, 10.012, 21.215], [4.02, 0.868, 18.038], [4.215, 1.102, 22.512], [0.311, 1.375, 18.622], [3.459, 9.531, 15.632], [9.585, 8.081, 22.416], [0.333, 6.492, 22.72], [7.284, 2.845, 19.547], [2.753, 4.854, 20.905], [9.525, 10.351, 18.48], [5.74, 1.792, 23.52], [2.102, 6.45, 17.228], [3.591, 3.413, 15.706], [8.61, 3.012, 23.22], [6.889, 6.38, 21.322], [8.63, 4.257, 19.206], [7.998, 0.922, 21.79], [9.097, 2.805, 15.554], [4.282, 4.989, 22.414], [2.959, 2.687, 17.453], [5.69, 5.001, 14.519], [9.118, 9.513, 15.768], [4.815, 3.24, 18.042], [3.439, 3.066, 22.583], [1.478, 10.016, 19.176], [3.482, 6.338, 15.7], [0.781, 4.193, 14.323], [5.511, 6.818, 22.696], [2.693, 1.198, 20.991], [1.646, 6.516, 21.151], [5.915, 1.683, 18.698], [1.534, 1.119, 16.989], [5.971, 4.345, 23.2], [7.171, 6.14, 19.244], [0.013, 8.483, 18.663], [6.777, 10.338, 19.132], [7.84, 9.881, 17.256], [6.8, 2.859, 22.28], [6.424, 4.004, 13.16], [7.144, 1.339, 16.866], [6.633, 9.202, 13.583], [3.775, 8.073, 17.913], [6.824, 6.37, 14.161], [0.365, 6.384, 15.936], [0.598, 8.85, 14.223], [9.926, 7.883, 15.321], [6.877, 3.844, 16.548], [1.546, 4.378, 17.046], [1.17, 6.754, 19.089], [2.607, 4.762, 14.752], [0.08, 0.021, 15.179], [6.595, 1.133, 12.972], [1.804, 2.743, 19.144], [7.79, 6.601, 17.175]]}, "structure_after_r2SCAN": {"cell_angstrom": [10.5, 10.5, 29.0], "elements": "Si Si O O Si O Si O Si Si O O O O O O Si O O Si O O Si O O O O O Si O O O O Si O O Si Si O O Si O Si Si O O Si Si O O O O O O Si O O O O O O O Si O O Si O Si Si O O Si O O O O O O Hf O Hf O O O Hf O O O O O O O Hf O O Hf O O O Hf O Hf Hf Hf Hf O Hf O Hf Hf O Hf O O O O O Hf O O Hf Hf O O Hf Hf O O O O O O O O O Hf Hf O O O Hf O Hf Hf Li O Li O Ga O O Ga O O O Li Li Ga O Ga", "tags": "0101000011100001110111100100111111100110000111000101011000111001111011102221111221112111112212221111212212212112212121122121211112111222112111121111111111111111", "positions_angstrom": [[4.026, 0.804, 6.449], [9.169, 4.331, 10.728], [7.85, 9.579, 5.603], [8.974, 5.937, 10.658], [6.425, 9.243, 6.361], [7.815, 1.216, 8.817], [9.622, 6.257, 6.278], [5.628, 2.714, 9.097], [3.628, 8.565, 10.001], [2.644, 2.444, 11.092], [1.496, 5.4, 12.125], [0.784, 2.546, 5.758], [5.471, 4.987, 5.81], [0.204, 5.222, 5.578], [9.85, 6.064, 7.897], [4.624, 7.74, 8.947], [7.009, 2.236, 9.834], [2.36, 9.533, 9.505], [6.724, 6.075, 7.87], [5.86, 6.657, 9.185], [10.454, 4.125, 9.806], [3.487, 3.669, 10.46], [0.68, 4.109, 12.738], [9.876, 7.841, 5.932], [8.093, 5.905, 5.769], [4.491, 9.536, 10.983], [2.8, 4.302, 5.698], [1.184, 4.244, 7.771], [7.829, 6.787, 11.401], [6.576, 1.78, 11.299], [1.344, 6.328, 9.6], [1.905, 1.714, 9.85], [6.721, 2.362, 14.285], [4.661, 3.99, 9.39], [5.38, 5.31, 9.968], [3.598, 0.368, 7.983], [8.024, 10.09, 8.727], [1.699, 6.674, 11.142], [6.844, 7.361, 10.258], [4.524, 2.376, 6.293], [1.084, 0.961, 6.062], [5.212, 10.276, 5.977], [9.383, 9.387, 6.173], [8.738, 9.616, 11.814], [9.638, 3.922, 12.227], [3.668, 1.428, 11.774], [1.238, 4.073, 6.159], [2.177, 0.593, 8.772], [4.113, 4.438, 7.95], [5.083, 10.51, 13.32], [6.049, 7.687, 5.962], [3.156, 7.343, 10.997], [2.629, 0.649, 5.581], [8.326, 9.688, 10.254], [7.394, 2.595, 15.769], [6.734, 9.429, 7.963], [9.28, 9.691, 7.778], [1.032, 0.646, 7.649], [7.933, 3.548, 10.1], [1.57, 2.862, 12.205], [0.778, 7.82, 11.773], [10.432, 10.447, 5.48], [4.257, 4.004, 6.393], [7.825, 10.37, 12.896], [7.181, 5.778, 12.476], [0.933, 9.137, 12.689], [10.278, 10.104, 12.033], [0.467, 5.274, 8.791], [3.888, 10.393, 12.238], [8.451, 8.045, 12.228], [2.425, 9.794, 12.673], [6.55, 6.152, 6.276], [5.264, 9.856, 22.703], [7.73, 8.436, 21.361], [2.714, 9.979, 22.817], [1.05, 8.514, 17.069], [9.582, 3.001, 18.206], [-0.035, 1.317, 20.761], [10.14, 4.396, 16.159], [10.237, 10.007, 22.86], [9.566, 1.432, 22.507], [5.542, 7.793, 14.067], [-0.082, 8.347, 20.781], [5.198, 8.163, 20.513], [9.333, 4.77, 22.374], [8.524, 8.042, 17.966], [6.128, 9.014, 16.592], [5.76, 6.507, 17.011], [3.56, 5.489, 18.146], [10.199, 4.732, 20.586], [2.825, 6.637, 22.744], [7.754, 4.584, 21.19], [2.664, 9.901, 17.433], [0.329, 3.096, 22.653], [8.198, 6.462, 22.834], [6.485, 10.041, 21.134], [8.112, 6.808, 15.271], [8.834, 5.303, 17.498], [5.005, 5.393, 20.642], [4.887, 4.661, 16.301], [5.293, 1.38, 20.898], [4.877, 6.71, 18.91], [3.969, 8.319, 22.255], [1.659, 3.092, 21.128], [4.58, 8.074, 15.752], [2.482, 8.346, 20.841], [1.37, 10.042, 21.21], [3.853, 0.895, 18.074], [4.021, 1.132, 22.508], [0.149, 1.415, 18.612], [3.338, 9.576, 15.653], [9.391, 8.111, 22.412], [0.138, 6.522, 22.716], [7.09, 2.885, 19.538], [2.559, 4.884, 20.9], [9.375, 10.389, 18.459], [5.546, 1.823, 23.515], [1.941, 6.476, 17.218], [3.418, 3.46, 15.694], [8.416, 3.042, 23.216], [6.695, 6.411, 21.317], [8.435, 4.304, 19.199], [7.804, 0.952, 21.786], [8.984, 2.808, 15.574], [4.088, 5.02, 22.409], [2.804, 2.73, 17.444], [5.547, 5.0, 14.464], [8.999, 9.534, 15.771], [4.692, 3.248, 17.97], [3.245, 3.096, 22.578], [1.306, 10.046, 19.178], [3.331, 6.371, 15.698], [0.673, 4.211, 14.332], [5.317, 6.848, 22.691], [2.499, 1.228, 20.986], [1.452, 6.546, 21.146], [5.74, 1.692, 18.697], [1.386, 1.15, 16.983], [5.777, 4.375, 23.195], [7.001, 6.164, 19.242], [-0.14, 8.52, 18.652], [6.615, 10.357, 19.122], [7.698, 9.911, 17.246], [6.606, 2.889, 22.276], [6.349, 4.008, 13.123], [7.005, 1.367, 16.863], [6.473, 9.18, 13.505], [3.622, 8.095, 17.907], [6.675, 6.384, 14.131], [0.202, 6.413, 15.93], [0.49, 8.829, 14.205], [9.766, 7.902, 15.282], [6.758, 3.88, 16.501], [1.377, 4.407, 17.061], [1.014, 6.794, 19.072], [2.476, 4.816, 14.745], [0.01, 0.011, 15.217], [6.516, 1.135, 12.967], [1.653, 2.774, 19.138], [7.633, 6.645, 17.154]]}, "run_times": ["melt and quench of 2 cells with the learned potential PET-MAD, 64 runs (160 atoms): 3,092 to 6,317 s each on 4 vCPUs (AMD EPYC, Intel Xeon).", "r²SCAN relaxation, 128 runs (160 atoms): 94 to 675 s each on 16 vCPUs (AMD EPYC, Intel Xeon).", "HSE06 single point, 4 runs (160 atoms): 408 to 799 s each on 16 vCPUs (AMD EPYC, Intel Xeon)."]}